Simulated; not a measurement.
{"material": "amorphous Si₀.₈Nb₀.₂O₁.₈N₀.₂ on GaN", "family": "amorphous insulators on GaN and silicon carbide", "design": {"channel": "GaN", "host": "Si", "guest": "Nb", "share": 0.2, "nitrogen": 0.1}, "what": "one periodic stack of amorphous Si₀.₈Nb₀.₂O₁.₈N₀.₂ and GaN(0001), with two interfaces", "formula": "Ga120Nb8H18N130O78Si32", "method": "Quenched from the melt with the learned potential PET-MAD, and partly relaxed in r²SCAN with the channel's inner planes held. The barriers use this stack's line-up, HSE06 edges for the channel, and dielectric-dependent PBE0 edges for the vibrating glass. The channel is two mirrored halves, whose backs are capped with hydrogen and face each other across a gap.", "check_against_measurements": {"summary": "Barriers for holes were compared with 18 photoemission values from three groups, mostly of simple oxides on GaN. A change of insulator within one group's values was 0.63 eV off, against 1.03 eV for predicting no change, but among the metal oxides alone it was hardly better than predicting no change. Barriers for electrons failed the same check (1.6 eV off, no better than no change), and oxynitrides, the interface's own dipole and the other properties are unchecked.", "properties": {"barrier for holes": {"bar": "missed, with an error in a change of 0.63 eV, where 0.5 was allowed and predicting no change gives 1.03", "least_change_taken_as_resolved": "0.65 eV"}}, "failed": {"barrier for electrons": "an error in a change of 1.63 eV, against a bar of 0.50 and 1.60 for predicting no change"}}, "known_limit": "Against 12 measured cases on GaN and SiC, ten of this method's conduction edges were within about 0.8 eV, as often high as low. MgO's was about 3 eV too low, and that of an oxide of Al and Ti 1.5 eV too high. So a change in the barrier for electrons between insulators was no better than predicting none.", "caveats": ["By our own rule, a cell is partly crystallised if its cations' strongest Bragg peak is over half a perfect crystal's. Glassy ones have 0.15 to 0.4 of it, and some lie between.", "The hybrid's gaps of these glasses can miss those of real films by about 2 eV either way. Silica's is 9.9 eV against a measured 8.9 (Afanas'ev and Stesmans, 2000), and MgO's barriers on GaN are 2.3 eV for holes and 0.1 for electrons, against a measured 1.2 and 2.8 (Supardan and colleagues, 2019)."], "against_photoemission": "This very pair wasn't compared. In the check's SiO₂ on GaN, the barrier for holes is within 0.1 eV of the median of 2 series of measurements (whose values span 1.2 eV). Nitrogen moves the valence edge, and this design may miss by another amount.", "quench_ps": 13.8, "partly_crystallised": false, "strongest_bragg_peak_of_the_cations": 0.187, "barriers_ev": {"electrons": 2.623, "holes": 0.609}, "r2scan_gap_at_one_k_point_ev": 0.089, "largest_force_left_ev_angstrom": 0.089, "structure_from_learned_potential": {"lattice_angstrom": [[9.567, 5.524, 0.0], [-9.567, 5.524, 0.0], [0.0, 0.0, 49.765]], "sites_fractional": [["Ga", 0.0059, 0.5104, 0.5654], ["Ga", 0.1707, 0.8487, 0.5626], ["Ga", 0.9985, 0.9995, 0.5597], ["Ga", 0.1652, 0.3332, 0.5653], ["Ga", 0.3391, 0.6715, 0.5646], ["Ga", 0.333, 0.1686, 0.5653], ["Ga", 0.4955, 0.4914, 0.5593], ["Ga", 0.664, 0.8351, 0.5626], ["Ga", 0.4964, 0.0013, 0.5614], ["Ga", 0.6725, 0.3328, 0.5651], ["Ga", 0.8288, 0.667, 0.5657], ["Ga", 0.8369, 0.1706, 0.563], ["N", 0.1738, 0.6778, 0.5523], ["N", 0.3377, 0.0099, 0.549], ["N", 0.1663, 0.1685, 0.5508], ["N", 0.3319, 0.5001, 0.5515], ["N", 0.5011, 0.8362, 0.5498], ["N", 0.5085, 0.3329, 0.5502], ["N", 0.6615, 0.6656, 0.5517], ["N", 0.8314, 0.0011, 0.5499], ["N", 0.6686, 0.1663, 0.5511], ["N", 0.8351, 0.5037, 0.5525], ["N", 0.9934, 0.8286, 0.5503], ["N", 0.0025, 0.3405, 0.5521], ["Ga", 0.1678, 0.6683, 0.5123], ["Ga", 0.3338, 0.0017, 0.5107], ["Ga", 0.168, 0.1678, 0.5116], ["Ga", 0.3321, 0.5, 0.5115], ["Ga", 0.4999, 0.8335, 0.511], ["Ga", 0.5013, 0.3317, 0.5111], ["Ga", 0.6673, 0.6673, 0.5114], ["Ga", 0.8327, 0.0004, 0.5108], ["Ga", 0.6669, 0.1669, 0.5115], ["Ga", 0.8335, 0.5004, 0.5125], ["Ga", 0.9989, 0.8316, 0.5111], ["Ga", 0.0008, 0.3348, 0.5121], ["N", 0.0, 0.5, 0.4988], ["N", 0.1667, 0.8333, 0.4988], ["N", 0.0, 0.0, 0.4988], ["N", 0.1667, 0.3333, 0.4988], ["N", 0.3333, 0.6667, 0.4988], ["N", 0.3333, 0.1667, 0.4988], ["N", 0.5, 0.5, 0.4988], ["N", 0.6667, 0.8333, 0.4988], ["N", 0.5, 0.0, 0.4988], ["N", 0.6667, 0.3333, 0.4988], ["N", 0.8333, 0.6667, 0.4988], ["N", 0.8333, 0.1667, 0.4988], ["Ga", 0.0, 0.5, 0.4594], ["Ga", 0.1667, 0.8333, 0.4594], ["Ga", 0.0, 0.0, 0.4594], ["Ga", 0.1667, 0.3333, 0.4594], ["Ga", 0.3333, 0.6667, 0.4594], ["Ga", 0.3333, 0.1667, 0.4594], ["Ga", 0.5, 0.5, 0.4594], ["Ga", 0.6667, 0.8333, 0.4594], ["Ga", 0.5, 0.0, 0.4594], ["Ga", 0.6667, 0.3333, 0.4594], ["Ga", 0.8333, 0.6667, 0.4594], ["Ga", 0.8333, 0.1667, 0.4594], ["N", 0.1667, 0.6667, 0.4466], ["N", 0.3333, 1.0, 0.4466], ["N", 0.1667, 0.1667, 0.4466], ["N", 0.3333, 0.5, 0.4466], ["N", 0.5, 0.8333, 0.4466], ["N", 0.5, 0.3333, 0.4466], ["N", 0.6667, 0.6667, 0.4466], ["N", 0.8333, 1.0, 0.4466], ["N", 0.6667, 0.1667, 0.4466], ["N", 0.8333, 0.5, 0.4466], ["N", 0.0, 0.8333, 0.4466], ["N", 1.0, 0.3333, 0.4466], ["Ga", 0.1667, 0.6667, 0.4072], ["Ga", 0.3333, 1.0, 0.4072], ["Ga", 0.1667, 0.1667, 0.4072], ["Ga", 0.3333, 0.5, 0.4072], ["Ga", 0.5, 0.8333, 0.4072], ["Ga", 0.5, 0.3333, 0.4072], ["Ga", 0.6667, 0.6667, 0.4072], ["Ga", 0.8333, 1.0, 0.4072], ["Ga", 0.6667, 0.1667, 0.4072], ["Ga", 0.8333, 0.5, 0.4072], ["Ga", 0.0, 0.8333, 0.4072], ["Ga", 1.0, 0.3333, 0.4072], ["N", 0.0, 0.5, 0.3944], ["N", 0.1667, 0.8333, 0.3944], ["N", 0.0, 0.0, 0.3944], ["N", 0.1667, 0.3333, 0.3944], ["N", 0.3333, 0.6667, 0.3944], ["N", 0.3333, 0.1667, 0.3944], ["N", 0.5, 0.5, 0.3944], ["N", 0.6667, 0.8333, 0.3944], ["N", 0.5, 0.0, 0.3944], ["N", 0.6667, 0.3333, 0.3944], ["N", 0.8333, 0.6667, 0.3944], ["N", 0.8333, 0.1667, 0.3944], ["Ga", 0.0, 0.5, 0.355], ["Ga", 0.1667, 0.8333, 0.355], ["Ga", 0.0, 0.0, 0.355], ["Ga", 0.1667, 0.3333, 0.355], ["Ga", 0.3333, 0.6667, 0.355], ["Ga", 0.3333, 0.1667, 0.355], ["Ga", 0.5, 0.5, 0.355], ["Ga", 0.6667, 0.8333, 0.355], ["Ga", 0.5, 0.0, 0.355], ["Ga", 0.6667, 0.3333, 0.355], ["Ga", 0.8333, 0.6667, 0.355], ["Ga", 0.8333, 0.1667, 0.355], ["N", 0.1667, 0.6667, 0.3422], ["N", 0.3333, 1.0, 0.3422], ["N", 0.1667, 0.1667, 0.3422], ["N", 0.3333, 0.5, 0.3422], ["N", 0.5, 0.8333, 0.3422], ["N", 0.5, 0.3333, 0.3422], ["N", 0.6667, 0.6667, 0.3422], ["N", 0.8333, 1.0, 0.3422], ["N", 0.6667, 0.1667, 0.3422], ["N", 0.8333, 0.5, 0.3422], ["N", 0.0, 0.8333, 0.3422], ["N", 1.0, 0.3333, 0.3422], ["H", 0.3333, 1.0, 0.3217], ["H", 0.1667, 0.1667, 0.3217], ["H", 0.3333, 0.5, 0.3217], ["H", 0.5, 0.8333, 0.3217], ["H", 0.6667, 0.6667, 0.3217], ["H", 0.6667, 0.1667, 0.3217], ["H", 0.8333, 0.5, 0.3217], ["H", 0.0, 0.8333, 0.3217], ["H", 1.0, 0.3333, 0.3217], ["Ga", 0.0032, 0.5013, 0.0027], ["Ga", 0.1667, 0.84, 0.9987], ["Ga", 0.9978, 0.0043, 0.9995], ["Ga", 0.161, 0.3273, 0.9971], ["Ga", 0.3307, 0.6663, 0.9989], ["Ga", 0.3303, 0.1647, 0.0003], ["Ga", 0.4955, 0.4971, 0.0063], ["Ga", 0.6707, 0.8375, 0.9979], ["Ga", 0.4941, 0.9946, 0.9988], ["Ga", 0.6702, 0.3345, 1.0], ["Ga", 0.8344, 0.6687, 0.0066], ["Ga", 0.8285, 0.1682, 0.0013], ["N", 0.1673, 0.6733, 0.0124], ["N", 0.333, 1.0, 0.0134], ["N", 0.1665, 0.1696, 0.0136], ["N", 0.3286, 0.4962, 0.0124], ["N", 0.5008, 0.8287, 0.0117], ["N", 0.5018, 0.3329, 0.0121], ["N", 0.6644, 0.6656, 0.0124], ["N", 0.8307, 0.9997, 0.0135], ["N", 0.6589, 0.1641, 0.0127], ["N", 0.8357, 0.5024, 0.0139], ["N", 0.9975, 0.8367, 0.0134], ["N", 0.0002, 0.3342, 0.0139], ["Ga", 0.1675, 0.6688, 0.0519], ["Ga", 0.3337, 0.9998, 0.052], ["Ga", 0.1666, 0.1678, 0.052], ["Ga", 0.3298, 0.4988, 0.0523], ["Ga", 0.5004, 0.833, 0.0513], ["Ga", 0.4998, 0.331, 0.0526], ["Ga", 0.6664, 0.6685, 0.0533], ["Ga", 0.8335, 0.9999, 0.0521], ["Ga", 0.6652, 0.1651, 0.052], ["Ga", 0.8338, 0.4989, 0.0534], ["Ga", 0.0023, 0.8363, 0.0528], ["Ga", 0.0006, 0.3326, 0.0525], ["N", 0.0, 0.5, 0.065], ["N", 0.1667, 0.8333, 0.065], ["N", 0.0, 0.0, 0.065], ["N", 0.1667, 0.3333, 0.065], ["N", 0.3333, 0.6667, 0.065], ["N", 0.3333, 0.1667, 0.065], ["N", 0.5, 0.5, 0.065], ["N", 0.6667, 0.8333, 0.065], ["N", 0.5, 0.0, 0.065], ["N", 0.6667, 0.3333, 0.065], ["N", 0.8333, 0.6667, 0.065], ["N", 0.8333, 0.1667, 0.065], ["Ga", 0.0, 0.5, 0.1044], ["Ga", 0.1667, 0.8333, 0.1044], ["Ga", 0.0, 0.0, 0.1044], ["Ga", 0.1667, 0.3333, 0.1044], ["Ga", 0.3333, 0.6667, 0.1044], ["Ga", 0.3333, 0.1667, 0.1044], ["Ga", 0.5, 0.5, 0.1044], ["Ga", 0.6667, 0.8333, 0.1044], ["Ga", 0.5, 0.0, 0.1044], ["Ga", 0.6667, 0.3333, 0.1044], ["Ga", 0.8333, 0.6667, 0.1044], ["Ga", 0.8333, 0.1667, 0.1044], ["N", 0.1667, 0.6667, 0.1172], ["N", 0.3333, 1.0, 0.1172], ["N", 0.1667, 0.1667, 0.1172], ["N", 0.3333, 0.5, 0.1172], ["N", 0.5, 0.8333, 0.1172], ["N", 0.5, 0.3333, 0.1172], ["N", 0.6667, 0.6667, 0.1172], ["N", 0.8333, 1.0, 0.1172], ["N", 0.6667, 0.1667, 0.1172], ["N", 0.8333, 0.5, 0.1172], ["N", 0.0, 0.8333, 0.1172], ["N", 1.0, 0.3333, 0.1172], ["Ga", 0.1667, 0.6667, 0.1566], ["Ga", 0.3333, 1.0, 0.1566], ["Ga", 0.1667, 0.1667, 0.1566], ["Ga", 0.3333, 0.5, 0.1566], ["Ga", 0.5, 0.8333, 0.1566], ["Ga", 0.5, 0.3333, 0.1566], ["Ga", 0.6667, 0.6667, 0.1566], ["Ga", 0.8333, 1.0, 0.1566], ["Ga", 0.6667, 0.1667, 0.1566], ["Ga", 0.8333, 0.5, 0.1566], ["Ga", 0.0, 0.8333, 0.1566], ["Ga", 1.0, 0.3333, 0.1566], ["N", 0.0, 0.5, 0.1694], ["N", 0.1667, 0.8333, 0.1694], ["N", 0.0, 0.0, 0.1694], ["N", 0.1667, 0.3333, 0.1694], ["N", 0.3333, 0.6667, 0.1694], ["N", 0.3333, 0.1667, 0.1694], ["N", 0.5, 0.5, 0.1694], ["N", 0.6667, 0.8333, 0.1694], ["N", 0.5, 0.0, 0.1694], ["N", 0.6667, 0.3333, 0.1694], ["N", 0.8333, 0.6667, 0.1694], ["N", 0.8333, 0.1667, 0.1694], ["Ga", 0.0, 0.5, 0.2088], ["Ga", 0.1667, 0.8333, 0.2088], ["Ga", 0.0, 0.0, 0.2088], ["Ga", 0.1667, 0.3333, 0.2088], ["Ga", 0.3333, 0.6667, 0.2088], ["Ga", 0.3333, 0.1667, 0.2088], ["Ga", 0.5, 0.5, 0.2088], ["Ga", 0.6667, 0.8333, 0.2088], ["Ga", 0.5, 0.0, 0.2088], ["Ga", 0.6667, 0.3333, 0.2088], ["Ga", 0.8333, 0.6667, 0.2088], ["Ga", 0.8333, 0.1667, 0.2088], ["N", 0.1667, 0.6667, 0.2216], ["N", 0.3333, 1.0, 0.2216], ["N", 0.1667, 0.1667, 0.2216], ["N", 0.3333, 0.5, 0.2216], ["N", 0.5, 0.8333, 0.2216], ["N", 0.5, 0.3333, 0.2216], ["N", 0.6667, 0.6667, 0.2216], ["N", 0.8333, 1.0, 0.2216], ["N", 0.6667, 0.1667, 0.2216], ["N", 0.8333, 0.5, 0.2216], ["N", 0.0, 0.8333, 0.2216], ["N", 1.0, 0.3333, 0.2216], ["H", 0.3333, 1.0, 0.2421], ["H", 0.1667, 0.1667, 0.2421], ["H", 0.3333, 0.5, 0.2421], ["H", 0.5, 0.8333, 0.2421], ["H", 0.6667, 0.6667, 0.2421], ["H", 0.6667, 0.1667, 0.2421], ["H", 0.8333, 0.5, 0.2421], ["H", 0.0, 0.8333, 0.2421], ["H", 1.0, 0.3333, 0.2421], ["O", 0.1183, 0.6563, 0.7105], ["O", 0.0536, 0.2489, 0.8105], ["O", 0.88, 0.5869, 0.9347], ["O", 0.6781, 0.88, 0.6006], ["O", 0.0179, 0.0258, 0.7745], ["O", 0.4497, 0.9377, 0.9641], ["Si", 0.4403, 0.5619, 0.8503], ["O", 0.0639, 0.1162, 0.7255], ["O", 0.3979, 0.9548, 0.753], ["Si", 0.9244, 0.3768, 0.7333], ["Nb", 0.2165, 0.8196, 0.7304], ["O", 0.1278, 0.6582, 0.6499], ["Nb", 0.2503, 0.694, 0.6796], ["O", 0.3501, 0.3775, 0.643], ["O", 0.9889, 0.2105, 0.6817], ["O", 0.7798, 0.7353, 0.6551], ["Si", 0.9202, 0.7022, 0.9117], ["O", 0.849, 0.3342, 0.9238], ["O", 0.9865, 0.9688, 0.6815], ["O", 0.3124, 0.1527, 0.9642], ["Si", 0.6799, 0.3952, 0.7446], ["O", 0.0048, 0.4916, 0.9639], ["O", 0.2428, 0.4933, 0.7906], ["Nb", 0.3175, 0.897, 0.8431], ["O", 0.3964, 0.6906, 0.6996], ["O", 0.7259, 0.8811, 0.6917], ["N", 0.0257, 0.0409, 0.9622], ["O", 0.2233, 0.2128, 0.6849], ["O", 0.7099, 0.8235, 0.9624], ["Si", 0.0113, 0.3657, 0.6765], ["O", 0.821, 0.7684, 0.8466], ["O", 0.2506, 0.9724, 0.8708], ["O", 0.2833, 0.609, 0.9643], ["O", 0.1836, 0.9657, 0.5916], ["O", 0.4969, 0.7029, 0.8324], ["Si", 0.4371, 0.5838, 0.7132], ["O", 0.1736, 0.4898, 0.6786], ["O", 0.5762, 0.551, 0.8592], ["O", 0.2503, 0.2344, 0.7977], ["O", 0.0321, 0.55, 0.601], ["O", 0.3801, 0.2772, 0.5963], ["Si", 0.0904, 0.9762, 0.615], ["O", 0.4918, 0.9652, 0.8486], ["Si", 0.001, 0.5372, 0.6326], ["Si", 0.8599, 0.6992, 0.6314], ["O", 0.1741, 0.3302, 0.6018], ["O", 0.4632, 0.2655, 0.6747], ["O", 0.1877, 0.0232, 0.9198], ["Nb", 0.6199, 0.0983, 0.7372], ["O", 0.6878, 0.2905, 0.6616], ["Si", 0.27, 0.2811, 0.6174], ["N", 0.8651, 0.083, 0.9214], ["Si", 0.8309, 0.8883, 0.6684], ["O", 0.6881, 0.7768, 0.8903], ["Si", 0.358, 0.8474, 0.7787], ["Si", 0.3669, 0.3354, 0.6734], ["O", 0.3128, 0.8836, 0.6986], ["Si", 0.718, 0.6753, 0.8724], ["Si", 0.8538, 0.891, 0.8272], ["Si", 0.4879, 0.9483, 0.9328], ["O", 0.8231, 0.2081, 0.7373], ["O", 0.0816, 0.7632, 0.9021], ["Si", 0.0116, 0.9776, 0.7433], ["N", 0.2482, 0.7013, 0.7606], ["Nb", 0.1881, 0.5635, 0.8815], ["N", 0.1245, 0.3246, 0.9581], ["Si", 0.8293, 0.0061, 0.6119], ["O", 0.6131, 0.1084, 0.9266], ["Si", 0.7761, 0.1697, 0.9332], ["Si", 0.2297, 0.5361, 0.7592], ["Si", 0.5977, 0.2739, 0.6886], ["Si", 0.8548, 0.4421, 0.9464], ["Si", 0.9798, 0.1581, 0.9513], ["O", 0.6588, 0.3926, 0.7112], ["N", 0.6073, 0.4746, 0.7603], ["O", 0.173, 0.1224, 0.6302], ["N", 0.8363, 0.1646, 0.9647], ["O", 0.7038, 0.3079, 0.6014], ["O", 0.888, 0.8191, 0.9229], ["O", 0.0121, 0.0045, 0.8244], ["O", 0.069, 0.419, 0.8647], ["N", 0.3618, 0.5189, 0.7444], ["O", 0.8436, 0.989, 0.6432], ["O", 0.8513, 0.8701, 0.7372], ["Nb", 0.7528, 0.2434, 0.6315], ["O", 0.2859, 0.8829, 0.8043], ["O", 0.4459, 0.9698, 0.5979], ["O", 0.0173, 0.8382, 0.6327], ["O", 0.4984, 0.8609, 0.792], ["O", 0.8505, 0.1542, 0.6009], ["O", 0.3641, 0.5739, 0.8771], ["O", 0.5634, 0.8597, 0.9243], ["O", 0.0781, 0.4278, 0.7464], ["O", 0.9596, 0.9873, 0.5984], ["O", 0.1468, 0.5234, 0.919], ["O", 0.4273, 0.4726, 0.6914], ["Si", 0.2218, 0.9215, 0.9022], ["O", 0.7973, 0.682, 0.6015], ["Si", 0.7051, 0.8439, 0.7241], ["O", 0.8524, 0.46, 0.7467], ["Si", 0.5671, 0.7768, 0.8043], ["N", 0.6, 0.6702, 0.7272], ["O", 0.3997, 0.6997, 0.6], ["O", 0.2242, 0.7144, 0.8573], ["O", 0.141, 0.8741, 0.964], ["O", 0.1049, 0.9018, 0.7396], ["Si", 0.0824, 0.1251, 0.7997], ["Nb", 0.7477, 0.8781, 0.9259], ["Nb", 0.4913, 0.8665, 0.6201], ["O", 0.3985, 0.8114, 0.6518], ["O", 0.6478, 0.0501, 0.6357], ["O", 0.5748, 0.1295, 0.7023], ["O", 0.352, 0.9076, 0.9138], ["O", 0.8127, 0.6216, 0.8867], ["N", 0.6087, 0.2292, 0.7572], ["N", 0.9489, 0.3716, 0.6448], ["Si", 0.1484, 0.4849, 0.9502], ["O", 0.5691, 0.6672, 0.7841], ["O", 0.7347, 0.8963, 0.8112], ["Si", 0.5368, 0.574, 0.7565], ["O", 0.9282, 0.3914, 0.7005], ["Si", 0.0646, 0.1285, 0.693], ["Si", 0.2247, 0.3648, 0.8084], ["Si", 0.1678, 0.0241, 0.9523], ["O", 0.8696, 0.5631, 0.6388], ["O", 0.3257, 0.4266, 0.8342], ["O", 0.6439, 0.9291, 0.7398], ["O", 0.7192, 0.3748, 0.965]]}, "structure_after_r2scan": {"lattice_angstrom": [[9.567, 5.524, 0.0], [-9.567, 5.524, 0.0], [0.0, 0.0, 49.765]], "sites_fractional": [["Ga", 0.0058, 0.5099, 0.5658], ["Ga", 0.1719, 0.8489, 0.5626], ["Ga", 0.9988, 0.9988, 0.5601], ["Ga", 0.164, 0.3345, 0.5656], ["Ga", 0.3404, 0.6703, 0.565], ["Ga", 0.3335, 0.1694, 0.5642], ["Ga", 0.4882, 0.4793, 0.5629], ["Ga", 0.6632, 0.8314, 0.5632], ["Ga", 0.4964, 0.9993, 0.5618], ["Ga", 0.673, 0.3313, 0.5647], ["Ga", 0.8282, 0.6658, 0.5654], ["Ga", 0.8363, 0.169, 0.5631], ["N", 0.1745, 0.6775, 0.5525], ["N", 0.3386, 0.0088, 0.5487], ["N", 0.1655, 0.169, 0.5508], ["N", 0.3317, 0.4986, 0.5516], ["N", 0.5021, 0.8353, 0.5498], ["N", 0.51, 0.3298, 0.5494], ["N", 0.6569, 0.6592, 0.5525], ["N", 0.8312, 0.9989, 0.5499], ["N", 0.6686, 0.1643, 0.551], ["N", 0.8359, 0.5032, 0.5523], ["N", 0.994, 0.8285, 0.5502], ["N", 0.0014, 0.3398, 0.5519], ["Ga", 0.1681, 0.6682, 0.5126], ["Ga", 0.3342, 0.0017, 0.5107], ["Ga", 0.1676, 0.1681, 0.5116], ["Ga", 0.333, 0.5, 0.5121], ["Ga", 0.5001, 0.8335, 0.5113], ["Ga", 0.5018, 0.3326, 0.5111], ["Ga", 0.6653, 0.6654, 0.5123], ["Ga", 0.8323, 0.9999, 0.5111], ["Ga", 0.6666, 0.1665, 0.5117], ["Ga", 0.8337, 0.5004, 0.5126], ["Ga", 0.9988, 0.8316, 0.5113], ["Ga", 0.0008, 0.3348, 0.5123], ["N", 0.0, 0.5, 0.4988], ["N", 0.1667, 0.8333, 0.4988], ["N", 0.0, 0.0, 0.4988], ["N", 0.1667, 0.3333, 0.4988], ["N", 0.3333, 0.6667, 0.4988], ["N", 0.3333, 0.1667, 0.4988], ["N", 0.5, 0.5, 0.4988], ["N", 0.6667, 0.8333, 0.4988], ["N", 0.5, 0.0, 0.4988], ["N", 0.6667, 0.3333, 0.4988], ["N", 0.8333, 0.6667, 0.4988], ["N", 0.8333, 0.1667, 0.4988], ["Ga", 0.0, 0.5, 0.4594], ["Ga", 0.1667, 0.8333, 0.4594], ["Ga", 0.0, 0.0, 0.4594], ["Ga", 0.1667, 0.3333, 0.4594], ["Ga", 0.3333, 0.6667, 0.4594], ["Ga", 0.3333, 0.1667, 0.4594], ["Ga", 0.5, 0.5, 0.4594], ["Ga", 0.6667, 0.8333, 0.4594], ["Ga", 0.5, 0.0, 0.4594], ["Ga", 0.6667, 0.3333, 0.4594], ["Ga", 0.8333, 0.6667, 0.4594], ["Ga", 0.8333, 0.1667, 0.4594], ["N", 0.1667, 0.6667, 0.4466], ["N", 0.3333, 1.0, 0.4466], ["N", 0.1667, 0.1667, 0.4466], ["N", 0.3333, 0.5, 0.4466], ["N", 0.5, 0.8333, 0.4466], ["N", 0.5, 0.3333, 0.4466], ["N", 0.6667, 0.6667, 0.4466], ["N", 0.8333, 1.0, 0.4466], ["N", 0.6667, 0.1667, 0.4466], ["N", 0.8333, 0.5, 0.4466], ["N", 0.0, 0.8333, 0.4466], ["N", 1.0, 0.3333, 0.4466], ["Ga", 0.1667, 0.6667, 0.4072], ["Ga", 0.3333, 1.0, 0.4072], ["Ga", 0.1667, 0.1667, 0.4072], ["Ga", 0.3333, 0.5, 0.4072], ["Ga", 0.5, 0.8333, 0.4072], ["Ga", 0.5, 0.3333, 0.4072], ["Ga", 0.6667, 0.6667, 0.4072], ["Ga", 0.8333, 1.0, 0.4072], ["Ga", 0.6667, 0.1667, 0.4072], ["Ga", 0.8333, 0.5, 0.4072], ["Ga", 0.0, 0.8333, 0.4072], ["Ga", 1.0, 0.3333, 0.4072], ["N", 0.0, 0.5, 0.3944], ["N", 0.1667, 0.8333, 0.3944], ["N", 0.0, 0.0, 0.3944], ["N", 0.1667, 0.3333, 0.3944], ["N", 0.3333, 0.6667, 0.3944], ["N", 0.3333, 0.1667, 0.3944], ["N", 0.5, 0.5, 0.3944], ["N", 0.6667, 0.8333, 0.3944], ["N", 0.5, 0.0, 0.3944], ["N", 0.6667, 0.3333, 0.3944], ["N", 0.8333, 0.6667, 0.3944], ["N", 0.8333, 0.1667, 0.3944], ["Ga", 0.0, 0.5, 0.355], ["Ga", 0.1667, 0.8333, 0.355], ["Ga", 0.0, 0.0, 0.355], ["Ga", 0.1667, 0.3333, 0.355], ["Ga", 0.3333, 0.6667, 0.355], ["Ga", 0.3333, 0.1667, 0.355], ["Ga", 0.5, 0.5, 0.355], ["Ga", 0.6667, 0.8333, 0.355], ["Ga", 0.5, 0.0, 0.355], ["Ga", 0.6667, 0.3333, 0.355], ["Ga", 0.8333, 0.6667, 0.355], ["Ga", 0.8333, 0.1667, 0.355], ["N", 0.1667, 0.6667, 0.3422], ["N", 0.3333, 1.0, 0.3422], ["N", 0.1667, 0.1667, 0.3422], ["N", 0.3333, 0.5, 0.3422], ["N", 0.5, 0.8333, 0.3422], ["N", 0.5, 0.3333, 0.3422], ["N", 0.6667, 0.6667, 0.3422], ["N", 0.8333, 1.0, 0.3422], ["N", 0.6667, 0.1667, 0.3422], ["N", 0.8333, 0.5, 0.3422], ["N", 0.0, 0.8333, 0.3422], ["N", 1.0, 0.3333, 0.3422], ["H", 0.3333, 1.0, 0.3217], ["H", 0.1667, 0.1667, 0.3217], ["H", 0.3333, 0.5, 0.3217], ["H", 0.5, 0.8333, 0.3217], ["H", 0.6667, 0.6667, 0.3217], ["H", 0.6667, 0.1667, 0.3217], ["H", 0.8333, 0.5, 0.3217], ["H", 0.0, 0.8333, 0.3217], ["H", 1.0, 0.3333, 0.3217], ["Ga", 0.0035, 0.5008, 0.0022], ["Ga", 0.1676, 0.8396, 0.9986], ["Ga", 0.9983, 0.0034, 0.9992], ["Ga", 0.1607, 0.3262, 0.9968], ["Ga", 0.3307, 0.6653, 0.9986], ["Ga", 0.3304, 0.164, 0.0001], ["Ga", 0.4966, 0.4974, 0.0059], ["Ga", 0.6712, 0.8366, 0.9976], ["Ga", 0.4948, 0.9938, 0.9987], ["Ga", 0.6702, 0.3333, 1.0], ["Ga", 0.8351, 0.6688, 0.0058], ["Ga", 0.829, 0.1679, 0.0008], ["N", 0.1674, 0.6725, 0.0123], ["N", 0.3339, 0.9997, 0.0133], ["N", 0.167, 0.1693, 0.0135], ["N", 0.3286, 0.4951, 0.0122], ["N", 0.5009, 0.8276, 0.0117], ["N", 0.5021, 0.3325, 0.012], ["N", 0.6653, 0.6656, 0.0127], ["N", 0.8315, 0.9995, 0.0132], ["N", 0.6595, 0.1632, 0.0128], ["N", 0.8362, 0.5022, 0.0136], ["N", 0.9985, 0.8365, 0.0133], ["N", 0.0007, 0.3341, 0.0137], ["Ga", 0.1674, 0.6687, 0.0518], ["Ga", 0.3338, 0.9997, 0.0519], ["Ga", 0.1665, 0.1678, 0.0519], ["Ga", 0.3296, 0.4986, 0.0521], ["Ga", 0.5004, 0.8327, 0.0512], ["Ga", 0.4997, 0.3309, 0.0524], ["Ga", 0.6666, 0.6686, 0.0531], ["Ga", 0.8335, 0.9999, 0.0519], ["Ga", 0.6652, 0.1648, 0.0519], ["Ga", 0.834, 0.4992, 0.0531], ["Ga", 0.0022, 0.8362, 0.0526], ["Ga", 0.0005, 0.3325, 0.0522], ["N", 0.0, 0.5, 0.065], ["N", 0.1667, 0.8333, 0.065], ["N", 0.0, 0.0, 0.065], ["N", 0.1667, 0.3333, 0.065], ["N", 0.3333, 0.6667, 0.065], ["N", 0.3333, 0.1667, 0.065], ["N", 0.5, 0.5, 0.065], ["N", 0.6667, 0.8333, 0.065], ["N", 0.5, 0.0, 0.065], ["N", 0.6667, 0.3333, 0.065], ["N", 0.8333, 0.6667, 0.065], ["N", 0.8333, 0.1667, 0.065], ["Ga", 0.0, 0.5, 0.1044], ["Ga", 0.1667, 0.8333, 0.1044], ["Ga", 0.0, 0.0, 0.1044], ["Ga", 0.1667, 0.3333, 0.1044], ["Ga", 0.3333, 0.6667, 0.1044], ["Ga", 0.3333, 0.1667, 0.1044], ["Ga", 0.5, 0.5, 0.1044], ["Ga", 0.6667, 0.8333, 0.1044], ["Ga", 0.5, 0.0, 0.1044], ["Ga", 0.6667, 0.3333, 0.1044], ["Ga", 0.8333, 0.6667, 0.1044], ["Ga", 0.8333, 0.1667, 0.1044], ["N", 0.1667, 0.6667, 0.1172], ["N", 0.3333, 1.0, 0.1172], ["N", 0.1667, 0.1667, 0.1172], ["N", 0.3333, 0.5, 0.1172], ["N", 0.5, 0.8333, 0.1172], ["N", 0.5, 0.3333, 0.1172], ["N", 0.6667, 0.6667, 0.1172], ["N", 0.8333, 1.0, 0.1172], ["N", 0.6667, 0.1667, 0.1172], ["N", 0.8333, 0.5, 0.1172], ["N", 0.0, 0.8333, 0.1172], ["N", 1.0, 0.3333, 0.1172], ["Ga", 0.1667, 0.6667, 0.1566], ["Ga", 0.3333, 1.0, 0.1566], ["Ga", 0.1667, 0.1667, 0.1566], ["Ga", 0.3333, 0.5, 0.1566], ["Ga", 0.5, 0.8333, 0.1566], ["Ga", 0.5, 0.3333, 0.1566], ["Ga", 0.6667, 0.6667, 0.1566], ["Ga", 0.8333, 1.0, 0.1566], ["Ga", 0.6667, 0.1667, 0.1566], ["Ga", 0.8333, 0.5, 0.1566], ["Ga", 0.0, 0.8333, 0.1566], ["Ga", 1.0, 0.3333, 0.1566], ["N", 0.0, 0.5, 0.1694], ["N", 0.1667, 0.8333, 0.1694], ["N", 0.0, 0.0, 0.1694], ["N", 0.1667, 0.3333, 0.1694], ["N", 0.3333, 0.6667, 0.1694], ["N", 0.3333, 0.1667, 0.1694], ["N", 0.5, 0.5, 0.1694], ["N", 0.6667, 0.8333, 0.1694], ["N", 0.5, 0.0, 0.1694], ["N", 0.6667, 0.3333, 0.1694], ["N", 0.8333, 0.6667, 0.1694], ["N", 0.8333, 0.1667, 0.1694], ["Ga", 0.0, 0.5, 0.2088], ["Ga", 0.1667, 0.8333, 0.2088], ["Ga", 0.0, 0.0, 0.2088], ["Ga", 0.1667, 0.3333, 0.2088], ["Ga", 0.3333, 0.6667, 0.2088], ["Ga", 0.3333, 0.1667, 0.2088], ["Ga", 0.5, 0.5, 0.2088], ["Ga", 0.6667, 0.8333, 0.2088], ["Ga", 0.5, 0.0, 0.2088], ["Ga", 0.6667, 0.3333, 0.2088], ["Ga", 0.8333, 0.6667, 0.2088], ["Ga", 0.8333, 0.1667, 0.2088], ["N", 0.1667, 0.6667, 0.2216], ["N", 0.3333, 1.0, 0.2216], ["N", 0.1667, 0.1667, 0.2216], ["N", 0.3333, 0.5, 0.2216], ["N", 0.5, 0.8333, 0.2216], ["N", 0.5, 0.3333, 0.2216], ["N", 0.6667, 0.6667, 0.2216], ["N", 0.8333, 1.0, 0.2216], ["N", 0.6667, 0.1667, 0.2216], ["N", 0.8333, 0.5, 0.2216], ["N", 0.0, 0.8333, 0.2216], ["N", 1.0, 0.3333, 0.2216], ["H", 0.3333, 1.0, 0.2421], ["H", 0.1667, 0.1667, 0.2421], ["H", 0.3333, 0.5, 0.2421], ["H", 0.5, 0.8333, 0.2421], ["H", 0.6667, 0.6667, 0.2421], ["H", 0.6667, 0.1667, 0.2421], ["H", 0.8333, 0.5, 0.2421], ["H", 0.0, 0.8333, 0.2421], ["H", 1.0, 0.3333, 0.2421], ["O", 0.1261, 0.6496, 0.7114], ["O", 0.0581, 0.2373, 0.8104], ["O", 0.8737, 0.5823, 0.9358], ["O", 0.6808, 0.8817, 0.6005], ["O", 0.0155, 0.0207, 0.7729], ["O", 0.453, 0.9374, 0.9641], ["Si", 0.4425, 0.5488, 0.849], ["O", 0.0781, 0.1165, 0.7243], ["O", 0.3911, 0.946, 0.7543], ["Si", 0.9242, 0.3736, 0.7331], ["Nb", 0.2239, 0.8196, 0.731], ["O", 0.1289, 0.6548, 0.6502], ["Nb", 0.2484, 0.6863, 0.6806], ["O", 0.3713, 0.3854, 0.6417], ["O", 0.9735, 0.2045, 0.6833], ["O", 0.7846, 0.741, 0.654], ["Si", 0.918, 0.6978, 0.9125], ["O", 0.8489, 0.331, 0.9234], ["O", 0.9871, 0.9716, 0.6806], ["O", 0.3127, 0.1505, 0.9641], ["Si", 0.6727, 0.3828, 0.7454], ["O", 0.0034, 0.4877, 0.9635], ["O", 0.2449, 0.4794, 0.7895], ["Nb", 0.3031, 0.8682, 0.8438], ["O", 0.4, 0.6845, 0.6978], ["O", 0.7226, 0.8791, 0.691], ["N", 0.0261, 0.0374, 0.9619], ["O", 0.2107, 0.2252, 0.6799], ["O", 0.7074, 0.8165, 0.9624], ["Si", 0.0051, 0.3624, 0.677], ["O", 0.8202, 0.7663, 0.8478], ["O", 0.2462, 0.9576, 0.8708], ["O", 0.2805, 0.6054, 0.9643], ["O", 0.187, 0.9744, 0.5903], ["O", 0.4999, 0.6879, 0.8308], ["Si", 0.4412, 0.5791, 0.7124], ["O", 0.1696, 0.4812, 0.6781], ["O", 0.5781, 0.5411, 0.8596], ["O", 0.2522, 0.221, 0.796], ["O", 0.0338, 0.5481, 0.6011], ["O", 0.3869, 0.3095, 0.5925], ["Si", 0.0971, 0.9848, 0.6145], ["O", 0.4729, 0.9206, 0.8507], ["Si", 0.0017, 0.5357, 0.6329], ["Si", 0.8676, 0.7061, 0.631], ["O", 0.1738, 0.3384, 0.6023], ["O", 0.4444, 0.2438, 0.677], ["O", 0.1895, 0.0218, 0.9195], ["Nb", 0.6293, 0.0918, 0.7355], ["O", 0.6754, 0.2964, 0.6603], ["Si", 0.2782, 0.2965, 0.6167], ["N", 0.8646, 0.0786, 0.921], ["Si", 0.8304, 0.8908, 0.6683], ["O", 0.684, 0.7667, 0.8912], ["Si", 0.3566, 0.8358, 0.7794], ["Si", 0.368, 0.3332, 0.6726], ["O", 0.3168, 0.8806, 0.6992], ["Si", 0.7171, 0.6682, 0.8727], ["Si", 0.8557, 0.8811, 0.8264], ["Si", 0.4882, 0.9467, 0.9326], ["O", 0.8299, 0.2028, 0.7351], ["O", 0.0794, 0.7594, 0.9041], ["Si", 0.0152, 0.9748, 0.7419], ["N", 0.2511, 0.692, 0.7608], ["Nb", 0.182, 0.5382, 0.8804], ["N", 0.1221, 0.3205, 0.958], ["Si", 0.83, 0.0101, 0.612], ["O", 0.6134, 0.1063, 0.9261], ["Si", 0.7762, 0.1658, 0.9326], ["Si", 0.2321, 0.527, 0.7583], ["Si", 0.5896, 0.265, 0.6889], ["Si", 0.8527, 0.4369, 0.9462], ["Si", 0.9785, 0.1528, 0.9507], ["O", 0.6509, 0.3822, 0.7117], ["N", 0.6033, 0.4628, 0.7614], ["O", 0.1905, 0.1346, 0.6278], ["N", 0.8352, 0.1595, 0.9643], ["O", 0.7008, 0.3103, 0.6009], ["O", 0.8861, 0.8157, 0.9235], ["O", 0.0148, 0.989, 0.8226], ["O", 0.0671, 0.3854, 0.8653], ["N", 0.3638, 0.5126, 0.743], ["O", 0.8431, 0.9933, 0.6433], ["O", 0.8562, 0.8708, 0.7347], ["Nb", 0.7461, 0.2461, 0.6317], ["O", 0.2805, 0.8656, 0.8053], ["O", 0.4421, 0.9664, 0.5978], ["O", 0.0257, 0.8462, 0.6321], ["O", 0.4997, 0.856, 0.7928], ["O", 0.8504, 0.1565, 0.6005], ["O", 0.3617, 0.5611, 0.8752], ["O", 0.5629, 0.8575, 0.924], ["O", 0.0784, 0.4221, 0.7455], ["O", 0.9641, 0.9951, 0.5988], ["O", 0.1451, 0.5162, 0.9186], ["O", 0.434, 0.4695, 0.6905], ["Si", 0.2198, 0.9153, 0.9024], ["O", 0.8061, 0.6895, 0.601], ["Si", 0.704, 0.8361, 0.7235], ["O", 0.8465, 0.4483, 0.7473], ["Si", 0.5694, 0.7688, 0.803], ["N", 0.6041, 0.663, 0.7258], ["O", 0.4024, 0.6982, 0.5999], ["O", 0.1954, 0.6829, 0.8571], ["O", 0.143, 0.8721, 0.9639], ["O", 0.1055, 0.8957, 0.739], ["Si", 0.0843, 0.1134, 0.7987], ["Nb", 0.7446, 0.8715, 0.9256], ["Nb", 0.4914, 0.8656, 0.6204], ["O", 0.3966, 0.81, 0.6512], ["O", 0.6463, 0.0525, 0.6351], ["O", 0.5813, 0.1233, 0.7003], ["O", 0.351, 0.9043, 0.9144], ["O", 0.8133, 0.6167, 0.8875], ["N", 0.6091, 0.2128, 0.7559], ["N", 0.9423, 0.3685, 0.6451], ["Si", 0.1472, 0.4813, 0.9497], ["O", 0.5717, 0.6658, 0.7816], ["O", 0.7373, 0.8859, 0.8103], ["Si", 0.5403, 0.5647, 0.7552], ["O", 0.9262, 0.3969, 0.7004], ["Si", 0.0618, 0.1308, 0.6924], ["Si", 0.2291, 0.3519, 0.8071], ["Si", 0.1686, 0.0214, 0.952], ["O", 0.8744, 0.5687, 0.6384], ["O", 0.3305, 0.4122, 0.8329], ["O", 0.6415, 0.9171, 0.7403], ["O", 0.7176, 0.3647, 0.9649]]}, "definitions": "The barrier for holes is the channel's valence edge less the insulator's, and that for electrons is the insulator's conduction edge less the channel's. By our own rule, the glass's valence edge passes over one filled level for every 20 anions, which in oxides usually puts it 0.2 to 0.7 eV under the highest, and with nitrogen can put it further. Its conduction edge passes over up to as many empty levels that are spread over fewer than ten atoms.", "run_times": ["r²SCAN and HSE06 on the channel's crystal (4 atoms): 11 s on 16 vCPUs (Intel Xeon).", "melt, quench and vibrations of the glass with PET-MAD, 6 runs (120 atoms): 1,281 to 1,448 s each on 4 vCPUs (Intel Xeon).", "r²SCAN relaxation of the glass in the DFT code, 6 runs (120 atoms): 197 to 695 s each on 16 vCPUs (AMD EPYC, Intel Xeon).", "levels of the glass in the DFT code, once with HSE06 and twice with dielectric-dependent PBE0, 6 runs (120 atoms): 261 to 996 s each on 16 vCPUs (AMD EPYC, Intel Xeon).", "melt and quench of the insulator on the channel with PET-MAD, 10 runs (296 atoms): 932 to 1,786 s each on 16 vCPUs (AMD EPYC, Intel Xeon).", "r²SCAN relaxation of the stack in the DFT code, 10 runs (386 atoms): 459 to 1,444 s each on 16 vCPUs (AMD EPYC, Intel Xeon)."]}